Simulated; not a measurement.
{"series": "Wet etching by water, with 3 further water molecules: Si–H, with H or CH₃ on the centre", "what_changes": "the number of CH₃ groups on the centre", "about": "These values are gathered from the members' own records, and the series may have further members that aren't given here. A pair of members is compared in the methods that have both. The methods disagree on it if two put it in opposite orders, each by more than any stated margin, and it's otherwise too close to tell if one is within that margin. Signs are counted likewise. A percentage is null where the mean size is within the margin. Agreement between methods doesn't show that they're right.", "quantities": [{"quantity": "the free-energy barrier at 25 °C, in kJ/mol, as the largest rise from the separate reactants, their complex or an intermediate", "methods_and_checks": ["Each cluster is a free molecule, whose name gives the bond that breaks after a dash, or as atoms 1 and 2 of its SMILES, and one step's rate isn't a film's etch rate. The functionals' values are def2-TZVPD single points by PySCF 2.15.1, in SMD water unless another continuum is named, on B3LYP-D4's structures, which a learned potential proposed, and with B3LYP-D4's vibrations. Any CCSD(T) is Psi4 1.11's DLPNO, with MP2's correction to the basis limit and ωB97M-V's solvation. The separate reactants are the cluster alone, and the etchant with its waters, each at 1 mol/L but for water, which is pure. Every method's barrier is along the path whose top is the lowest found by ωB97M-V, though it may start from a minimum beside that path, and every method's highest free energy is on that same path, which needn't be the lowest by the other methods. These calculations missed their check against measurements. ωB97M-V's barriers are 13 kJ/mol (17%) off on average for molecules in water, and order 49 of 53 clearly different pairs rightly, but its differences are about as far off as the measured ones are large. Against films' etch rates it's 27 kJ/mol (30%) off for Si, Ge and their compounds, and 44 (54%) too low for metals' oxides. It orders only 24 of 35 clear pairs of films rightly, and wrongly makes nitride faster than silica in dilute HF, and Ge slower than Si in H₂O₂."], "members": [{"member": "SiH₃–H", "note": "Direct.", "ωB97M-V": 130.1, "PBE0-D3(BJ)": 117.8, "r²SCAN-D4": 110.5, "LC-ωPBE-D3(BJ)": 126.4, "CCSD(T)": 144.6, "ωB97M-V in C-PCM": 137.9}, {"member": "SiH₂(CH₃)–H", "note": "Direct.", "ωB97M-V": 138.8, "PBE0-D3(BJ)": 126.9, "r²SCAN-D4": 118.4, "LC-ωPBE-D3(BJ)": 135.6, "CCSD(T)": 153.2, "ωB97M-V in C-PCM": 145.4}, {"member": "SiH(CH₃)₂–H", "note": "Direct.", "ωB97M-V": 149.4, "PBE0-D3(BJ)": 139.3, "r²SCAN-D4": 129.5, "LC-ωPBE-D3(BJ)": 147.3, "CCSD(T)": 164.2, "ωB97M-V in C-PCM": 157.6}, {"member": "Si(CH₃)₃–H", "note": "Direct.", "ωB97M-V": 164.2, "PBE0-D3(BJ)": 160.5, "r²SCAN-D4": 153.8, "LC-ωPBE-D3(BJ)": 163.2, "CCSD(T)": 186.5, "ωB97M-V in C-PCM": 181.9}], "agreement": {"margin": 4.0, "all methods": {"on_each_member's_sign": {"agree": 4, "disagree": 0}, "on_each_pair's_order": {"agree": 6, "disagree": 0}}, "PBE0-D3(BJ) against ωB97M-V": {"on_each_member's_sign": {"agree": 4, "disagree": 0}, "on_each_pair's_order": {"agree": 6, "disagree": 0}, "mean_difference": -9.5, "mean_absolute_difference_as_percent_of_the_mean_size": 6.5, "mean_absolute_difference_in_changes_between_members_as_percent_of_their_mean_size": 24.4}, "r²SCAN-D4 against ωB97M-V": {"on_each_member's_sign": {"agree": 4, "disagree": 0}, "on_each_pair's_order": {"agree": 6, "disagree": 0}, "mean_difference": -17.6, "mean_absolute_difference_as_percent_of_the_mean_size": 12.1, "mean_absolute_difference_in_changes_between_members_as_percent_of_their_mean_size": 26.8}, "LC-ωPBE-D3(BJ) against ωB97M-V": {"on_each_member's_sign": {"agree": 4, "disagree": 0}, "on_each_pair's_order": {"agree": 6, "disagree": 0}, "mean_difference": -2.5, "mean_absolute_difference_as_percent_of_the_mean_size": 1.7, "mean_absolute_difference_in_changes_between_members_as_percent_of_their_mean_size": 8.1}, "CCSD(T) against ωB97M-V": {"on_each_member's_sign": {"agree": 4, "disagree": 0}, "on_each_pair's_order": {"agree": 6, "disagree": 0}, "mean_difference": 16.5, "mean_absolute_difference_as_percent_of_the_mean_size": 11.3, "mean_absolute_difference_in_changes_between_members_as_percent_of_their_mean_size": 21.3}, "ωB97M-V in C-PCM against ωB97M-V": {"on_each_member's_sign": {"agree": 4, "disagree": 0}, "on_each_pair's_order": {"agree": 6, "disagree": 0}, "mean_difference": 10.1, "mean_absolute_difference_as_percent_of_the_mean_size": 6.9, "mean_absolute_difference_in_changes_between_members_as_percent_of_their_mean_size": 29.8}}}, {"quantity": "the path's highest free energy above the separate reactants at 25 °C, in kJ/mol", "methods_and_checks": ["Each cluster is a free molecule, whose name gives the bond that breaks after a dash, or as atoms 1 and 2 of its SMILES, and one step's rate isn't a film's etch rate. The functionals' values are def2-TZVPD single points by PySCF 2.15.1, in SMD water unless another continuum is named, on B3LYP-D4's structures, which a learned potential proposed, and with B3LYP-D4's vibrations. Any CCSD(T) is Psi4 1.11's DLPNO, with MP2's correction to the basis limit and ωB97M-V's solvation. The separate reactants are the cluster alone, and the etchant with its waters, each at 1 mol/L but for water, which is pure. Every method's barrier is along the path whose top is the lowest found by ωB97M-V, though it may start from a minimum beside that path, and every method's highest free energy is on that same path, which needn't be the lowest by the other methods. These calculations missed their check against measurements. ωB97M-V's barriers are 13 kJ/mol (17%) off on average for molecules in water, and order 49 of 53 clearly different pairs rightly, but its differences are about as far off as the measured ones are large. Against films' etch rates it's 27 kJ/mol (30%) off for Si, Ge and their compounds, and 44 (54%) too low for metals' oxides. It orders only 24 of 35 clear pairs of films rightly, and wrongly makes nitride faster than silica in dilute HF, and Ge slower than Si in H₂O₂."], "members": [{"member": "SiH₃–H", "ωB97M-V": 130.1, "PBE0-D3(BJ)": 117.8, "r²SCAN-D4": 110.5, "LC-ωPBE-D3(BJ)": 126.4, "CCSD(T)": 144.6, "ωB97M-V in C-PCM": 137.9}, {"member": "SiH₂(CH₃)–H", "ωB97M-V": 138.8, "PBE0-D3(BJ)": 126.9, "r²SCAN-D4": 118.4, "LC-ωPBE-D3(BJ)": 135.6, "CCSD(T)": 153.2, "ωB97M-V in C-PCM": 145.4}, {"member": "SiH(CH₃)₂–H", "ωB97M-V": 149.4, "PBE0-D3(BJ)": 139.3, "r²SCAN-D4": 129.5, "LC-ωPBE-D3(BJ)": 147.3, "CCSD(T)": 164.2, "ωB97M-V in C-PCM": 157.6}, {"member": "Si(CH₃)₃–H", "ωB97M-V": 164.2, "PBE0-D3(BJ)": 160.5, "r²SCAN-D4": 153.8, "LC-ωPBE-D3(BJ)": 163.2, "CCSD(T)": 186.5, "ωB97M-V in C-PCM": 181.9}], "agreement": {"margin": 4.0, "all methods": {"on_each_member's_sign": {"agree": 4, "disagree": 0}, "on_each_pair's_order": {"agree": 6, "disagree": 0}}, "PBE0-D3(BJ) against ωB97M-V": {"on_each_member's_sign": {"agree": 4, "disagree": 0}, "on_each_pair's_order": {"agree": 6, "disagree": 0}, "mean_difference": -9.5, "mean_absolute_difference_as_percent_of_the_mean_size": 6.5, "mean_absolute_difference_in_changes_between_members_as_percent_of_their_mean_size": 24.4}, "r²SCAN-D4 against ωB97M-V": {"on_each_member's_sign": {"agree": 4, "disagree": 0}, "on_each_pair's_order": {"agree": 6, "disagree": 0}, "mean_difference": -17.6, "mean_absolute_difference_as_percent_of_the_mean_size": 12.1, "mean_absolute_difference_in_changes_between_members_as_percent_of_their_mean_size": 26.8}, "LC-ωPBE-D3(BJ) against ωB97M-V": {"on_each_member's_sign": {"agree": 4, "disagree": 0}, "on_each_pair's_order": {"agree": 6, "disagree": 0}, "mean_difference": -2.5, "mean_absolute_difference_as_percent_of_the_mean_size": 1.7, "mean_absolute_difference_in_changes_between_members_as_percent_of_their_mean_size": 8.1}, "CCSD(T) against ωB97M-V": {"on_each_member's_sign": {"agree": 4, "disagree": 0}, "on_each_pair's_order": {"agree": 6, "disagree": 0}, "mean_difference": 16.5, "mean_absolute_difference_as_percent_of_the_mean_size": 11.3, "mean_absolute_difference_in_changes_between_members_as_percent_of_their_mean_size": 21.3}, "ωB97M-V in C-PCM against ωB97M-V": {"on_each_member's_sign": {"agree": 4, "disagree": 0}, "on_each_pair's_order": {"agree": 6, "disagree": 0}, "mean_difference": 10.1, "mean_absolute_difference_as_percent_of_the_mean_size": 6.9, "mean_absolute_difference_in_changes_between_members_as_percent_of_their_mean_size": 29.8}}}, {"quantity": "the free energy of the whole reaction with the neutral reagent, between separate molecules with no explicit water at 25 °C, in kJ/mol", "methods_and_checks": ["Each cluster is a free molecule, whose name gives the bond that breaks after a dash, or as atoms 1 and 2 of its SMILES, and one step's rate isn't a film's etch rate. The functionals' values are def2-TZVPD single points by PySCF 2.15.1, in SMD water unless another continuum is named, on B3LYP-D4's structures, which a learned potential proposed, and with B3LYP-D4's vibrations. Any CCSD(T) is Psi4 1.11's DLPNO, with MP2's correction to the basis limit and ωB97M-V's solvation. The separate reactants are the cluster alone, and the etchant with its waters, each at 1 mol/L but for water, which is pure.", "Against eight measured equilibria, ωB97M-V's net reactions are 28 kJ/mol (109%) too favourable for the four in which HF replaces a borate's OH, and 6 (47%) off on average for the rest."], "members": [{"member": "SiH₃–H", "ωB97M-V": -55.1, "PBE0-D3(BJ)": -47.9, "r²SCAN-D4": -58.9, "LC-ωPBE-D3(BJ)": -51.0, "CCSD(T)": -54.7, "ωB97M-V in C-PCM": -62.5}, {"member": "SiH₂(CH₃)–H", "ωB97M-V": -65.9, "PBE0-D3(BJ)": -58.2, "r²SCAN-D4": -70.1, "LC-ωPBE-D3(BJ)": -61.5, "CCSD(T)": -64.5, "ωB97M-V in C-PCM": -73.0}, {"member": "SiH(CH₃)₂–H", "ωB97M-V": -73.4, "PBE0-D3(BJ)": -65.4, "r²SCAN-D4": -77.6, "LC-ωPBE-D3(BJ)": -68.9, "CCSD(T)": -71.5, "ωB97M-V in C-PCM": -80.2}, {"member": "Si(CH₃)₃–H", "ωB97M-V": -78.4, "PBE0-D3(BJ)": -70.2, "r²SCAN-D4": -82.6, "LC-ωPBE-D3(BJ)": -74.2, "CCSD(T)": -76.2, "ωB97M-V in C-PCM": -85.0}], "agreement": {"margin": 4.0, "all methods": {"on_each_member's_sign": {"agree": 4, "disagree": 0}, "on_each_pair's_order": {"agree": 6, "disagree": 0}}, "PBE0-D3(BJ) against ωB97M-V": {"on_each_member's_sign": {"agree": 4, "disagree": 0}, "on_each_pair's_order": {"agree": 6, "disagree": 0}, "mean_difference": 7.78, "mean_absolute_difference_as_percent_of_the_mean_size": 11.4, "mean_absolute_difference_in_changes_between_members_as_percent_of_their_mean_size": 4.3}, "r²SCAN-D4 against ωB97M-V": {"on_each_member's_sign": {"agree": 4, "disagree": 0}, "on_each_pair's_order": {"agree": 6, "disagree": 0}, "mean_difference": -4.1, "mean_absolute_difference_as_percent_of_the_mean_size": 6.0, "mean_absolute_difference_in_changes_between_members_as_percent_of_their_mean_size": 1.6}, "LC-ωPBE-D3(BJ) against ωB97M-V": {"on_each_member's_sign": {"agree": 4, "disagree": 0}, "on_each_pair's_order": {"agree": 6, "disagree": 0}, "mean_difference": 4.3, "mean_absolute_difference_as_percent_of_the_mean_size": 6.3, "mean_absolute_difference_in_changes_between_members_as_percent_of_their_mean_size": 1.8}, "CCSD(T) against ωB97M-V": {"on_each_member's_sign": {"agree": 4, "disagree": 0}, "on_each_pair's_order": {"agree": 6, "disagree": 0}, "mean_difference": 1.48, "mean_absolute_difference_as_percent_of_the_mean_size": 2.2, "mean_absolute_difference_in_changes_between_members_as_percent_of_their_mean_size": 7.6}, "ωB97M-V in C-PCM against ωB97M-V": {"on_each_member's_sign": {"agree": 4, "disagree": 0}, "on_each_pair's_order": {"agree": 6, "disagree": 0}, "mean_difference": -6.97, "mean_absolute_difference_as_percent_of_the_mean_size": 10.2, "mean_absolute_difference_in_changes_between_members_as_percent_of_their_mean_size": 3.5}}}]}